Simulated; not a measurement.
{"film": "amorphous SiOₓ with x = 1.75", "guest": "Zr", "method": "Plane-wave PAW DFT in our DFT code, at Γ, in fixed periodic cells with one added atom of the guest. Many starts were proposed by a learned potential, and r²SCAN found every structure here, with a cutoff of 330 eV, coarse grids and a held total spin. Energies are single points at those structures, with a free spin and the program's search for lower electronic states, in r²SCAN, r²SCAN+rVV10 and PBEsol at 570 eV, and in HSE06 and DD-PBE0 at 510 eV. (The cutoffs are smooth, and the program's warnings quote their upper ends, 10% higher.) Another method may prefer another site, spin or path than r²SCAN's. DD-PBE0 is PBE0 with 1/ε∞ of exact exchange, here 0.43. A full shell with a wide gap was tested for a magnetic state only in r²SCAN. There is no spin–orbit coupling, and no thermal or zero-point term. A cell's highest filled and lowest empty Kohn–Sham levels are given where they lie at the guest, shifted for its images, which can put them outside the gap.", "cells": "The film is modelled by 5 periodic cells, with no surface, which were chosen from 12 for a low energy and a wide gap. Each was built from chosen groups, with no dangling bond, by Wooten, Winer and Weaire's bond switching on our own rough springs, at a chosen 2.2 g/cm³, so its chemistry is assumed, and a deposited film has more defects. The learned potential PET-MAD-S 1.6 then relaxed each, with or without a brief anneal, and kept whichever of 30 or more local disturbances lowered it, and r²SCAN+rVV10 relaxed it to zero stress. This record uses 2 of them.", "check_against_measurements": "We found no measured energy of solution or charge level to check these against. Ten ions' bonds in silica, two silicate glasses and As₂Se₃ were a mean of 3.7% from those in X-ray absorption, and mostly too long, which missed our mark of 3%. The measured ions have compensating charges nearby, which these lack, and six are in a glass of another composition.", "known_errors": "Cells scatter by a median 0.14 eV, and in 10 trials another seed's first search moved the stablest energy by a mean of 0.15 eV (each about 6% of a typical one), and at worst by 0.65 eV. In cells four times as large, 9 energies at charge +1 moved by a mean of 0.02 eV (about 1%), 16 at +2 by 0.10 eV (2%), and 10 at higher charges by 0.25 eV (5%), and at worst by 0.53 eV. About a tenth of charged sites have a potential that is centred away from the guest, and can be further off. VASP's r²SCAN, at the same structures, differed from 21 energies of solution by a mean of 0.04 eV (1.5%). A search twice as hard found a site over 0.1 eV lower for 16 of 81 charges, and ended that much higher for 3. Real films have rarer and deeper sites, and other defects, than a few small cells do, and their density may differ.", "film_alone": {"atoms_in_a_cell": {"Si": 40, "O": 70}, "density_g_per_cm3": 2.28, "r²SCAN_permittivity_at_Γ_as_a_median_of_three_cells": {"static": 4.16, "optical": 2.35}, "gap_at_Γ_eV": {"r²SCAN": 4.88, "r²SCAN+rVV10": 4.83, "PBEsol": 4.38, "HSE06": 5.78, "DD-PBE0": 8.06}}, "definitions": "An energy of solution is that of moving one atom from its own crystal (hcp Zr, relaxed in each semilocal method on a dense mesh), or from the vacuum, to the lowest site found in a cell. Any electrons go to or from the middle of that method's gap. A real contact sets another Fermi level, and each eV higher adds the charge × 1 eV, so a negative energy needn't mean that the metal dissolves. A charge is the whole cell's, and needn't be the guest's oxidation state. Its images are corrected by Kumagai and Oba's scheme. Charges from 0 to +3 were tried. A learned potential relaxed over 100 starts in a cell, in its voids and its bonds, and at each charge r²SCAN relaxed the lowest few and some others. In cell 2 r²SCAN also started from low sites found there for Hf. The guest replaces no atom, so a slow reaction with the film could end lower. A charge has values only if r²SCAN leaves no loose electron, hole or spin in the film in at least half of the cells, though the film's own bonds may take up or give a pair of electrons. A level under 0 or over the gap lies in a band. Two of the film's atoms count as bonded up to 0.33 Å over their covalent radii's sum, unless both are Si, Ge, B or P and they share two or more N, O or C neighbours. A bond is listed as broken or made only if their distance also changes by over 0.5 Å, and a metal's contacts with metals, Si or Ge aren't listed.", "stablest_charge_at_mid-gap": {"r²SCAN": "0", "r²SCAN+rVV10": "0", "PBEsol": "0", "HSE06": "0", "DD-PBE0": "0"}, "its_mean_energy_of_solution_eV": {"from_its_crystal": {"r²SCAN": 1.57, "r²SCAN+rVV10": 1.43, "PBEsol": 1.48}, "from_the_free_atom": {"r²SCAN": -4.1, "r²SCAN+rVV10": -4.53, "PBEsol": -5.31, "HSE06": -4.0, "DD-PBE0": -3.67}}, "references'_moments_μB": {"the_free_atom": 4.0}, "mean_charge_levels_over_the_valence_edge_eV": {"r²SCAN": {"+3/+2": 0.07, "+2/+1": 1.42, "+1/0": 1.87}, "r²SCAN+rVV10": {"+3/+2": 0.07, "+2/+1": 1.4, "+1/0": 1.86}, "PBEsol": {"+3/+2": -0.38, "+2/0": 1.42}, "HSE06": {"+3/+2": 0.69, "+2/+1": 2.02, "+1/0": 2.38}, "DD-PBE0": {"+3/+2": 2.29, "+2/+1": 3.05, "+1/0": 3.86}}, "methods_agree_on": {"the_stablest_charge": true, "the_sign_from_its_crystal": true, "the_sign_from_the_free_atom": true}, "by_charge": {"0": {"mean_from_its_crystal_eV": {"r²SCAN": 1.57, "r²SCAN+rVV10": 1.43, "PBEsol": 1.48}, "mean_from_the_free_atom_eV": {"r²SCAN": -4.1, "r²SCAN+rVV10": -4.53, "PBEsol": -5.31, "HSE06": -4.0, "DD-PBE0": -3.67}, "r²SCAN_lowest_sites": {"cell 1": {"from_its_crystal_eV": 1.9, "film's_bonds_changed": {"broken": {"Si–O": 2}}, "neighbours_Å": "O 1.95, O 1.99, O 2.22, O 2.30, O 2.31, O 2.48, Si 2.65", "cell's_moment_μB": 0, "highest_filled_level": {"over_the_film's_valence_edge_eV": 2.47, "share_on_the_guest": 0.22}, "lowest_empty_level": {"over_the_film's_valence_edge_eV": 4.52, "share_on_the_guest": 0.58}, "atoms_within_3.6_Å_of_the_guest_xyz": "O -1.05 1.47 -0.72; O -0.61 -0.19 1.89; O 0.84 -1.93 -0.73; O 1.63 0.87 -1.37; O -1.69 -1.49 -0.50; O 1.78 1.41 1.00; Si -0.62 -1.71 -1.93; Si -1.13 1.40 -2.36; Si 2.75 1.54 -0.37; Si 1.01 0.80 -2.93; Si -0.57 -1.11 3.17"}, "cell 2": {"from_its_crystal_eV": 1.23, "film's_bonds_changed": {"broken": {"Si–O": 3}, "made": {"Si–Si": 1}}, "neighbours_Å": "O 1.95, O 1.95, O 1.99, O 2.07, O 2.31", "cell's_moment_μB": 0, "highest_filled_level": {"over_the_film's_valence_edge_eV": 0.61, "share_on_the_guest": 0.01}, "lowest_empty_level": {"over_the_film's_valence_edge_eV": 4.09, "share_on_the_guest": 0.65}, "atoms_within_3.6_Å_of_the_guest_xyz": "O 0.38 1.31 -1.39; O -1.11 -1.06 -1.21; O 1.91 0.07 0.55; O -1.59 0.80 1.06; O -0.41 -1.37 1.82; Si -1.39 -0.10 2.73; O -0.05 0.87 3.05; Si 2.73 1.44 0.75; Si -0.73 -2.21 -2.27; Si -2.79 1.70 0.38; O 0.74 -2.71 -1.71; O -2.48 1.79 -1.22; O 1.75 2.70 1.09; Si 0.70 1.75 -2.89"}}}, "+1": {"mean_from_its_crystal_eV": {"r²SCAN": 2.14, "r²SCAN+rVV10": 1.99, "PBEsol": 2.38}, "mean_from_the_free_atom_eV": {"r²SCAN": -3.53, "r²SCAN+rVV10": -3.97, "PBEsol": -4.41, "HSE06": -3.49, "DD-PBE0": -3.5}, "r²SCAN_lowest_sites": {"cell 1": {"from_its_crystal_eV": 2.1, "charge_correction_in_that_eV": 0.43, "film's_bonds_changed": {"broken": {"Si–O": 1}}, "neighbours_Å": "O 1.95, O 2.21, O 2.26, O 2.32, O 2.36, O 2.65, O 2.92", "cell's_moment_μB": 1.0, "guest's_Hirshfeld_moment_μB": 0.78, "highest_filled_level": {"over_the_film's_valence_edge_eV": 1.61, "share_on_the_guest": 0.69}, "lowest_empty_level": {"over_the_film's_valence_edge_eV": 2.97, "share_on_the_guest": 0.66}, "atoms_within_3.6_Å_of_the_guest_xyz": "O -1.21 0.31 1.50; O 2.19 0.13 0.30; O 0.77 -1.57 1.43; O 0.17 2.30 -0.24; O 1.26 -1.78 -0.91; O -2.11 1.38 -0.85; Si 2.31 -1.68 0.52; O -2.25 -1.81 -0.43; Si -1.34 2.81 -0.78; Si -1.22 0.27 3.11; Si 0.49 -3.10 -1.53; Si 3.35 1.18 -0.22; Si 1.36 3.25 0.51; O 1.68 1.08 -2.96"}, "cell 2": {"from_its_crystal_eV": 2.18, "charge_correction_in_that_eV": 0.39, "film's_bonds_changed": {"broken": {"Si–O": 1}}, "neighbours_Å": "O 1.92, O 2.38, O 2.51, O 2.63, O 2.66, Si 2.74, O 2.95", "cell's_moment_μB": 1.0, "guest's_Hirshfeld_moment_μB": 0.82, "highest_filled_level": {"over_the_film's_valence_edge_eV": 1.06, "share_on_the_guest": 0.74}, "lowest_empty_level": {"over_the_film's_valence_edge_eV": 3.0, "share_on_the_guest": 0.69}, "atoms_within_3.6_Å_of_the_guest_xyz": "O 0.09 0.32 -1.89; O -0.55 0.70 2.21; O -2.37 0.64 0.50; O 0.37 -2.25 1.32; O -0.36 -2.40 -1.10; Si -0.35 2.72 -0.03; Si -1.66 1.78 1.54; O 2.35 -0.75 1.62; Si 1.29 -1.62 2.55; Si 0.50 -3.26 0.00; Si -0.50 0.15 -3.40; Si -0.25 -0.22 3.55"}}}, "+2": {"mean_from_its_crystal_eV": {"r²SCAN": 3.16, "r²SCAN+rVV10": 3.0, "PBEsol": 3.03}, "mean_from_the_free_atom_eV": {"r²SCAN": -2.5, "r²SCAN+rVV10": -2.95, "PBEsol": -3.76, "HSE06": -2.62, "DD-PBE0": -2.52}, "r²SCAN_lowest_sites": {"cell 1": {"from_its_crystal_eV": 3.28, "charge_correction_in_that_eV": 1.64, "film's_bonds_changed": {"broken": {"Si–O": 1}}, "neighbours_Å": "O 1.86, O 2.19, O 2.21, O 2.29, O 2.37, O 2.44, O 2.49", "cell's_moment_μB": 0, "highest_filled_level": {"over_the_film's_valence_edge_eV": -1.54, "share_on_the_guest": 0.01}, "lowest_empty_level": {"over_the_film's_valence_edge_eV": 1.11, "share_on_the_guest": 0.69}, "atoms_within_3.6_Å_of_the_guest_xyz": "O -0.78 0.56 1.60; O 2.15 0.25 0.32; O 0.78 -1.54 1.37; O 1.28 -1.65 -0.96; O 0.34 2.33 -0.28; O -1.82 -1.56 -0.43; O -1.91 1.38 -0.80; Si 2.35 -1.58 0.49; Si -1.16 2.87 -0.79; Si -0.98 0.43 3.23; Si 0.66 -3.08 -1.57; Si -1.41 -3.26 -0.57"}, "cell 2": {"from_its_crystal_eV": 3.05, "charge_correction_in_that_eV": 1.54, "film's_bonds_changed": {"broken": {"Si–O": 2}}, "neighbours_Å": "O 1.87, O 1.94, O 2.19, O 2.28, O 2.31, O 2.42", "cell's_moment_μB": 0, "lowest_empty_level": {"over_the_film's_valence_edge_eV": 1.67, "share_on_the_guest": 0.64}, "atoms_within_3.6_Å_of_the_guest_xyz": "O -0.26 1.46 -1.14; O 1.15 0.50 1.48; O -1.47 0.88 1.36; O 0.62 -1.95 -0.99; O -2.14 -0.85 -0.19; O 2.08 0.08 -1.23; Si -2.93 0.34 0.74; Si 2.09 -1.51 -1.67; Si -0.65 1.68 2.81; Si 2.51 0.07 2.29; Si -0.95 2.68 -2.01"}}}, "+3": {"mean_from_its_crystal_eV": {"r²SCAN": 5.54, "r²SCAN+rVV10": 5.35, "PBEsol": 5.59}, "mean_from_the_free_atom_eV": {"r²SCAN": -0.13, "r²SCAN+rVV10": -0.61, "PBEsol": -1.2, "HSE06": -0.43, "DD-PBE0": -0.78}, "r²SCAN_lowest_sites": {"cell 1": {"from_its_crystal_eV": 5.65, "charge_correction_in_that_eV": 3.43, "film's_bonds_changed": "none", "neighbours_Å": "O 2.19, O 2.21, O 2.22, O 2.25, O 2.41, O 2.48", "cell's_moment_μB": 1.0, "guest's_Hirshfeld_moment_μB": 0.83, "highest_filled_level": {"over_the_film's_valence_edge_eV": -1.44, "share_on_the_guest": 0.76}, "lowest_empty_level": {"over_the_film's_valence_edge_eV": -0.01, "share_on_the_guest": 0.68}, "atoms_within_3.6_Å_of_the_guest_xyz": "O 0.12 -2.16 -0.33; O -0.89 0.88 -1.82; O 1.23 0.24 1.83; O -1.32 -1.15 1.41; O 2.36 -0.30 -0.33; O -1.88 1.58 0.29; Si -1.04 -2.66 0.78; Si 2.79 0.22 1.20; Si -2.05 2.01 -1.30; Si -1.77 -0.65 2.98; Si -0.36 0.68 -3.46; O 0.28 -0.77 -3.47"}, "cell 2": {"from_its_crystal_eV": 5.42, "charge_correction_in_that_eV": 3.37, "film's_bonds_changed": "none", "neighbours_Å": "O 2.16, O 2.22, O 2.23, O 2.26, O 2.29, O 2.30", "cell's_moment_μB": 1.0, "guest's_Hirshfeld_moment_μB": 0.77, "highest_filled_level": {"over_the_film's_valence_edge_eV": -1.17, "share_on_the_guest": 0.7}, "lowest_empty_level": {"over_the_film's_valence_edge_eV": 0.25, "share_on_the_guest": 0.67}, "atoms_within_3.6_Å_of_the_guest_xyz": "O -0.89 -1.36 1.43; O 0.94 -1.00 -1.75; O -1.01 1.93 -0.47; O 1.96 -1.02 0.46; O -1.78 -1.21 -0.78; O 0.83 1.83 1.12; Si 2.15 -1.90 -0.98; Si -2.19 -2.04 0.61; Si 0.06 3.05 0.26; O -0.02 0.40 3.10; O -1.16 -0.06 -2.92; Si 1.34 1.17 2.61; Si -2.48 -0.48 -2.11; Si 2.92 -0.19 1.61; Si -0.59 -1.13 3.11; Si 0.26 -0.74 -3.29; Si -2.35 2.30 -1.47"}}}}, "doubts": ["Some of these results are doubtful; see the notes after them."], "notes_on_the_results": {"doubts": ["No lower charge than the stablest was tried."]}, "run_times": ["the guest's starting places, by geometry alone, 2 runs: 11 to 14 s each on 4 vCPUs (AMD EPYC 9755).", "relaxations with a learned potential, and not DFT, 16 runs (111 atoms): 5 to 22 s each on one shared H100.", "relaxations at each charge, in r²SCAN at the searches' cutoff, in our DFT code, 2 runs (111 atoms): 137 to 142 s each on one H100.", "single points in r²SCAN, then r²SCAN+rVV10, then PBEsol, with the search for lower states, in our DFT code, 10 runs (110 to 111 atoms): 52 to 312 s each on 8 vCPUs (AMD EPYC, AMD EPYC 9755).", "single points in HSE06, then DD-PBE0, with the search for lower states, in our DFT code, 2 runs (110 atoms): 16 to 18 s each on one H200.", "relaxations of the film with the guest taken out, in r²SCAN at the searches' cutoff, in our DFT code, 3 runs (110 atoms): 282 to 565 s each on 4 vCPUs (AMD EPYC 9755).", "single points in HSE06, then DD-PBE0, with the search for lower states, in our DFT code, 8 runs (111 atoms): 26 to 34 s each on one H100.", "relaxations at each charge, in r²SCAN at the searches' cutoff, in our DFT code, 5 runs (111 atoms): 148 to 1,051 s each on 4 vCPUs (AMD EPYC, AMD EPYC 9755).", "single points in r²SCAN, with the search for lower states, in our DFT code (110 atoms): 633 s on 8 vCPUs (AMD EPYC 9755).", "the free atom in r²SCAN, in our DFT code (1 atoms): 1,480 s on 8 vCPUs (AMD EPYC 9755).", "the free atom in r²SCAN+rVV10, in our DFT code (1 atoms): 1,393 s on 8 vCPUs (AMD EPYC 9755).", "the free atom in PBEsol, in our DFT code (1 atoms): 1,204 s on 8 vCPUs (AMD EPYC 9755).", "the free atom in HSE06, in our DFT code (1 atoms): 2,988 s on 8 vCPUs (AMD EPYC 9755).", "the free atom in DD-PBE0, in our DFT code (1 atoms): 2,624 s on 8 vCPUs (AMD EPYC 9755).", "the guest's own crystal, relaxed in r²SCAN, in our DFT code (2 atoms): 22 s on 8 vCPUs (AMD EPYC 9755).", "the guest's own crystal, relaxed in r²SCAN+rVV10, in our DFT code (2 atoms): 23 s on 8 vCPUs (AMD EPYC 9755).", "the guest's own crystal, relaxed in PBEsol, in our DFT code (2 atoms): 19 s on 8 vCPUs (AMD EPYC 9755)."]}